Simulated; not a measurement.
{"formula": "Li4Mn3Sb(PO4)4", "space_group": "P1", "property": "magnetic ground state among collinear orders", "method": {"name": "r²SCAN+U (U = 1.7 eV on Mn)", "program": "dft", "known_error": "On oxides and halides with a U in our tests, it told rightly whether a magnet has a net moment or is an antiferromagnet in 158 of 184, missed measured ordered moments by 0.3 μB on average, and gave an order to 10 of 11 that really have none. Its competing phases and elements may have used any of our builds. Put on one zero, their energies agreed within 0.13 meV per atom in nine of ten, but about one magnetic run in fifty ended in another state."}, "notes": ["The moments are spins alone, and a site's is that within a sphere whose radius is about 0.4 of its atom's shortest bond.", "A label such as Mn3 counts that element's sites, in the structure's order.", "The values with spin–orbit coupling rest on a further run, with no atom moved and the spins started along c. All the others leave it out.", "In our tests on oxides of divalent Mn or Ni, the gap in r²SCAN with a U was mostly too narrow, by up to 1.8 eV."], "caution": "Some of these results are doubtful; see the notes after them.", "values": {"magnetic_order": "ferrimagnetic", "kind_of_order_is_decided_in_this_method": false, "net_moment_μB_per_formula_unit": 4.0, "magnetisation_T": 0.14, "site_moments_μB": {"Mn3": 4.23, "Mn2": 3.98, "Mn1": -4.25, "Sb": -0.1}, "with_spin_orbit": {"sizes_of_spin_moments_μB": {"Mn": {"from": 3.98, "to": 4.25}}, "net_spin_moment_μB_per_formula_unit": 4.0}, "without_it_on_the_same_k_points": {"sizes_of_spin_moments_μB": {"Mn": {"from": 3.98, "to": 4.25}}, "net_spin_moment_μB_per_formula_unit": 4.0}, "list_of_orders": [{"order": "the ground state's order (spins opposed in all of the Mn1–Mn3 pairs at 3.93 Å, all at 3.95 Å, all of the Mn1–Mn2 pairs at 5.38 Å and none of the Mn2–Mn3 pairs at 6.19 Å)", "energy_meV_per_magnetic_atom": -8.5}, {"order": "spins opposed in all of the Mn1–Mn3 pairs at 3.93 Å, all at 3.95 Å, all of the Mn1–Mn2 pairs at 5.38 Å and all of the Mn2–Mn3 pairs at 6.19 Å", "energy_meV_per_magnetic_atom": -8.4}, {"order": "spins opposed in all of the Mn1–Mn3 pairs at 3.93 Å, all at 3.95 Å, none of the Mn1–Mn2 pairs at 5.38 Å and all of the Mn2–Mn3 pairs at 6.19 Å", "energy_meV_per_magnetic_atom": -7.3}, {"order": "parallel spins", "energy_meV_per_magnetic_atom": 0}]}, "structure": {"cell": {"a": 4.801, "b": 6.106, "c": 11.2, "alpha": 97.69, "beta": 97.7, "gamma": 90.26}, "sites": [["Li", "1a", 0, 0, 0], ["Li", "1a", 0.0168, 0.5265, 0.0198], ["Li", "1a", 0.6262, 0.6225, 0.4966], ["Li", "1a", 0.6908, 0.1115, 0.4679], ["Mn", "1a", 0.1265, 0.3301, 0.276], ["Mn", "1a", 0.1875, 0.9349, 0.6798], ["Mn", "1a", 0.6058, 0.8139, 0.2139], ["Sb", "1a", 0.5836, 0.3199, 0.7787], ["P", "1a", 0.0657, 0.413, 0.5718], ["P", "1a", 0.2269, 0.8632, 0.3942], ["P", "1a", 0.4072, 0.7474, 0.9285], ["P", "1a", 0.634, 0.2878, 0.099], ["O", "1a", 0.2558, 0.9241, 0.8597], ["O", "1a", 0.2944, 0.5133, 0.8593], ["O", "1a", 0.2972, 0.7709, 0.0531], ["O", "1a", 0.3188, 0.2909, 0.1016], ["O", "1a", 0.3367, 0.6442, 0.3315], ["O", "1a", 0.3463, 0.0474, 0.3305], ["O", "1a", 0.3855, 0.8949, 0.5258], ["O", "1a", 0.3904, 0.4189, 0.5873], ["O", "1a", 0.7242, 0.7544, 0.9404], ["O", "1a", 0.726, 0.2557, 0.9697], ["O", "1a", 0.7833, 0.1034, 0.1645], ["O", "1a", 0.788, 0.5051, 0.1645], ["O", "1a", 0.9088, 0.8669, 0.3883], ["O", "1a", 0.9262, 0.3723, 0.4379], ["O", "1a", 0.9547, 0.6333, 0.6279], ["O", "1a", 0.9641, 0.211, 0.6282]], "relaxed_in": "r²SCAN+U (U = 1.7 eV on Mn)", "starting_structure": "a calculated one from the Alexandria database"}, "ground_state": {"method": "r²SCAN+U", "program": "dft", "energy_above_hull_meV_per_atom": 74}, "notes_on_the_results": {"notes": ["By their coarse meshes of k-points, the list's energies can be several meV off.", "The crystal's relaxation began in space group Pm with 28 atoms in the primitive cell, and didn't keep that symmetry.", "The magnetic order is undecided, since the lowest states are too close to rank with confidence. One of them has opposed spins and no net moment, and the values are for another. Spins are opposed in all of the Mn1–Mn3 pairs at 3.93 Å and in all at 3.95 Å.", "This is the lowest state found from 40 collinear starts. The list's distances and energies, per Mn, are from rougher runs with fewer k-points, on one structure close to the final one. With the two compared states relaxed and with the full k-points, this state lies 8.4 meV per Mn below parallel spins. The list leaves out further states, from −3.4 up.", "Parallel spins gain 250 meV per Mn by a distortion that changes the crystal's symmetry, to which an opposed order led, and the comparison allows for that."]}}